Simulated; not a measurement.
{"formula": "Pd5PtAl2", "space_group": "Pbam", "property": "optical response and colour of a metal", "method": {"name": "r²SCAN", "program": "dft", "known_error": "In our tests on 21 metals, its reflectance near 633 nm missed the measured one by 4 percentage points in the median, but by 19 to 28 in copper, TiN and AuAl₂, and in an earlier test by 38 in VN."}, "notes": ["The spectrum is that of independent particles, without local fields or spin–orbit coupling. The free electrons' damping isn't calculated, but taken as 0.1 eV. The transitions between bands are smeared by 0.1 eV, and their lifetimes, which would smooth peaks and dips, are left out.", "A reflectance is a flat surface's at normal incidence, and the colour is that of its mirror reflection in daylight. They and ε are means over polarisations. The film is free-standing and has that mean ε, and the sunlight is AM1.5G. The sphere is far smaller than the wavelength, and a value for a range is a mean over photon energy.", "The lowest plasmon is taken as the first energy at which ε₁ rises through zero with an ε₂ under 2, or under 5 if that zero is sharp."], "values": {"unscreened_plasma_energy_of_free_electrons_eV": 4.81, "least_unscreened_plasma_energy_over_polarisations_eV": 4.72, "polarisation_of_plasmon_and_onset": "none, as they are those of the mean ε", "lowest_plasmon_eV": null, "interband_onset_eV": null, "reflectance_percent": {"450 nm": 59, "550 nm": 65, "633 nm": 61, "650 nm": 60}, "permittivity_at_633_nm": {"ε1": 0.05, "ε2": 32}, "interband_ε2": {"0.5 eV": 31, "0.75 eV": 28, "1 eV": 25, "1.25 eV": 24, "1.5 eV": 24, "2 eV": 32, "3 eV": 14, "5 eV": 5.3}, "colour_CIELAB": {"L*": 84, "a*": -4, "b*": 4, "C*": 5}, "sunlight_absorbed_by_an_opaque_piece_percent": 38, "daylight_through_a_10_nm_film_percent": 15, "width_of_hyperbolic_range_eV": 0.0, "absorption_of_a_small_sphere_in_water_um2_per_um3": {"400 to 700 nm": 13, "700 to 1350 nm": 5.1}, "mean_interband_ε2_from_800_to_2500_nm": 26}, "structure": {"cell": {"a": 5.484, "b": 10.971, "c": 3.865}, "sites": [["Pd", "2a", 0, 0, 0], ["Pd", "4g", 0.0046, 0.2492, 0], ["Pd", "4h", 0.247, 0.8733, 0.5], ["Pt", "2c", 0, 0.5, 0], ["Al", "4h", 0.2455, 0.6229, 0.5]], "relaxed_in": "r²SCAN", "starting_structure": "a calculated one from the Alexandria database"}, "ground_state": {"method": "r²SCAN", "program": "dft", "energy_above_hull_meV_per_atom": 50, "magnetic_order": "none"}, "notes_on_the_results": {"notes": ["The free electrons' plasma energy is 4.81 eV (4.9 along a, 4.8 along b and 4.7 along c). The mean ε₁ first rises through zero at 1.25 eV, but with an ε₂ of 25 that is too damped to count as a plasmon. The mean ε has no plasmon up to 24 eV.", "Up to 8 eV, the mean ε₂ of the transitions between bands has a local peak of 32 at 2.0 eV. It is already over 1 at 0.3 eV, the lowest energy that is looked at, so no onset is given.", "At 633 nm, by axis, ε is 0.49 + 31i along a, −0.27 + 33i along b and −0.06 + 34i along c.", "Between 0.5 and 5 eV, a small sphere of it in water absorbs with its most prominent peak at 4.52 eV, where its cross-section for each volume is 87 μm² per μm³ and ε is −2.0 + 5.0i. The sphere's plasmon needs ε₁ near −3.5 and a small ε₂.", "From 6.27 eV to 6.40 eV, ε₁ is negative for one polarisation and positive for another, and that is the widest of several such stretches. But to count as hyperbolic it has to be larger in size than ε₂ in both, and no such range is 0.05 eV wide. Within that stretch it comes nearest at 6.32 eV, where ε is 0.00 + 4.0i along a, −0.11 + 4.1i along b and 0.12 + 4.2i along c."]}, "run_times": {"this_property": ["r²SCAN single point with independent-particle optics (16 atoms, 252 k-points, 126-point k-mesh for the optics, 248 bands, k·p interpolation between the k-points): 6.8 min on 4 vCPUs (Intel Xeon)."]}}